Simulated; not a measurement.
{"formula": "AgTaO3", "space_group": "R3c", "property": "an insulator's quasiparticle gap, as photoemission measures it", "method": {"name": "G₀W₀, starting from the crystal as relaxed in r²SCAN", "program": "dft", "settings": {"start": "PBE"}, "as_run": ["G₀W₀ from PBE, by the DFT code, on the structure that r²SCAN relaxed in the DFT code, with the screening's full dependence on frequency and without spin–orbit coupling or phonons."], "by_quantity": ["band gap, least direct gap: G₀W₀ from PBE"], "in_general": "One step of many-body perturbation theory corrects a starting functional's band edges for screened exchange and correlation. Excitons, phonons and spin–orbit coupling, which usually lower absorption edges, are left out. Started from r²SCAN it averaged 0.1 eV above 24 simple solids' measured gaps, and started from HSE06 0.3, scattering by 0.2. Those tests extrapolated the basis, where this calculation takes the DFT code's correction for it, and their errors needn't hold where compact d or f levels form a band edge. The DFT code calculates the quasiparticle levels. Our own scripts extrapolate them in k-points, apply the DFT code's correction for the incomplete basis, interpolate the corrections onto the crystal's denser bands, and for heavy atoms may estimate spin–orbit coupling from its effect in r²SCAN.", "caveats": ["One step of GW depends on its start. From PBE it usually leaves gaps too narrow, most with shallow filled d levels, or where it more than doubles PBE's gap."]}, "notes": ["G₀W₀ from PBE, by the DFT code, on the structure that r²SCAN relaxed in the DFT code, with the screening's full dependence on frequency and without spin–orbit coupling or phonons."], "caution": "Some of these results are doubtful; see the notes after them.", "values": {"band_gap_by_G₀W₀_from_PBE_in_eV": 3.64, "least_direct_gap_by_G₀W₀_from_PBE_in_eV": 3.74, "excess_of_the_least_direct_gap_over_the_band_gap_by_G₀W₀_from_PBE_in_eV": 0.1}, "structure": {"cell": {"a": 5.522, "c": 13.766}, "sites": [["Ag", "6a", 0, 0, 0], ["Ta", "6a", 0, 0, 0.2511], ["O", "18b", -0.0006, 0.4417, 0.4982]], "relaxed_in": "r²SCAN", "starting_structure": "a measured one from the Crystallography Open Database"}, "notes_on_the_results": {"notes": ["Band gap by G₀W₀: 3.64 eV, indirect, from Γ to the zone-boundary point k = (0, 0.5, 1). The least direct gap is 3.74 eV, at Γ. In r²SCAN the valence-band top lies elsewhere, at a point near k = (0.53, 0, 0.11). G₀W₀ puts the band there 0.16 eV below its own top. Here k is in the reciprocal axes of the conventional cell.", "In PBE, G₀W₀'s two edge states lie 2.18 eV apart. With bare exact exchange in place of PBE's exchange and correlation they would lie 12.8 eV apart, so screening takes back 9.2 eV. The quasiparticles' weights Z are 0.74 at the top and 0.79 at the bottom.", "Convergence: 64 k-points, with the screening and the empty bands cut off at 100 eV, give an unconverged 3.23 eV between the final edge states. Extrapolating the mesh, from 16 and 64 points, changes that by +0.02 eV. The DFT code's own correction for the incomplete basis, taken from two further runs on that finer mesh, one without it and one with it and with the program's own choice of bands and screening cutoff, changes those states' separation by +0.39 eV. The numerical error is about ±0.25 eV, mostly from the basis. That error's share from the basis isn't measured for this crystal, but is taken as 40% of the correction, and at least 0.25 eV.", "The compact d levels of Ag converge very slowly with the basis in GW, so where they form a band edge, the gap rests on the DFT code's correction for that basis, and may be off by a few tenths of an eV. Spin–orbit coupling narrows r²SCAN's gap by 0.06 eV."], "on_the_method": {"caveats": ["The compact d levels of Ag converge very slowly with the basis in GW, so where they form a band edge, the gap rests on the DFT code's correction for that basis, and may be off by a few tenths of an eV.", "The numerical error is about ±0.25 eV, mostly from the basis. That error's share from the basis isn't measured for this crystal, but is taken as 40% of the correction, and at least 0.25 eV."], "uncertainty_of_the_calculation": {"band gap": "0.25 eV"}}}, "run_times": {"this_calculation": ["G₀W₀@PBE quasiparticle energies with their ground state, 2 runs (10 atoms, 325 bands, 100 eV screening cutoff): 28 s (16 k-points) and 5.7 min (4×4×4 k-mesh) on 4 vCPUs (AMD EPYC).", "G₀W₀@PBE quasiparticle energies without the basis correction, with their ground state (10 atoms, 4×4×4 k-mesh, 325 bands, 100 eV screening cutoff): 1.8 min on 4 vCPUs (Intel Xeon).", "G₀W₀@PBE quasiparticle energies with the basis correction, with their ground state (10 atoms, 4×4×4 k-mesh, 246 bands, 100 eV screening cutoff): 2.3 min on 4 vCPUs (Intel Xeon).", "r²SCAN single point with band energies, 2 runs (10 atoms, 4×4×4 k-mesh): 4 s (bands at 7 k-points) and 6 s (bands at 2 k-points) on 4 vCPUs (AMD EPYC).", "r²SCAN+SOC single point with band energies (10 atoms, 4×4×4 k-mesh, with a search for the band edges over many further k-points): 14 s on 16 vCPUs (AMD EPYC).", "Together these used 45 vCPU-minutes."]}}